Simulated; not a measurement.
{"formula": "CsTlPaCl6", "space_group": "P-31c", "property": "Bader charges", "method": {"name": "r²SCAN+rVV10, with Bader's analysis of the density", "program": "our DFT code", "known_error": "In our tests on over 100 crystals, our DFT code's and VASP's mean charges of an element differed by 0.01 e in the median, and by about 0.3 e at most, in perchlorates, where our DFT code's match a calculation with all the electrons."}, "notes": ["A Bader charge is not an oxidation state: in a salt it's usually smaller, and in an alloy it also counts how the atoms share the space.", "Our own script averages the atoms' charges, and gives any maximum of the density on a bond between two like atoms of a non-metal or metalloid to those atoms.", "The values leave out spin–orbit coupling.", "The remaining notes are on the crystal's structure and ground state.", "Few compounds of Pa have been made, so a missing competing phase is likelier than usual.", "A partly filled 5f shell has several states in r²SCAN, and a calculation can end in one that is up to 0.1 eV per atom above the lowest, with another gap and another ranking of the magnetic orders.", "r²SCAN puts the filled 5f levels of protactinium too high and the empty ones too low, so the real gap may be much wider than r²SCAN's, as it was by 1.5 to 2 eV in our tests of three dioxides.", "With spin–orbit coupling a gap in r²SCAN+rVV10 is usually too narrow, so it needn't be nearer the real one than the gap without.", "r²SCAN+rVV10 can choose the wrong magnetic order, or give one to a crystal that really has none."], "caution": "The crystal's structure or ground state is in some doubt; see the notes after the results.", "values": {"mean_charges_e": {"Cs": 0.89, "Tl": 0.8, "Pa": 2.49, "Cl": -0.7}, "mean_basin_volumes_Å3": {"Cs": 40.6, "Tl": 33.8, "Pa": 19.6, "Cl": 34.2}}, "structure": {"cell": {"a": 8.278, "c": 10.547}, "sites": [["Cs", "2c", "1/3", "2/3", 0.25], ["Tl", "2b", 0, 0, 0], ["Pa", "2d", "2/3", "1/3", 0.25], ["Cl", "12i", 0.0774, 0.3935, 0.6091]], "relaxed_in": "r²SCAN+rVV10", "starting_structure": "a calculated one from the Alexandria database"}, "ground_state": {"method": "r²SCAN+rVV10", "program": "our DFT code", "energy_above_hull_meV_per_atom": 58, "magnetic_order": "ferromagnetic", "kind_of_order_is_decided_in_this_method": false}, "notes_on_the_results": {"notes": ["The basins leave out 4% of the cell, where the density is under 0.001 electrons per bohr³.", "The remaining notes are on the crystal's structure and ground state.", "The ground state's moments on protactinium are the spins alone, without the orbital moments that spin–orbit coupling brings. The real moments on protactinium, and their order, may be quite different, or they may vanish.", "The magnetic order is undecided, since the lowest states are too close to rank with confidence. The spins lie 7.1 Å or more apart and hardly couple, so they would be paramagnetic at all but the lowest temperatures.", "The gap depends on the order: in r²SCAN+rVV10 and on the same k-points, another state, with opposed spins and no net moment, has a gap that is 0.05 eV wider."]}, "run_times": {"this_property": ["Our DFT code, r²SCAN+rVV10 single point with Bader charges (18 atoms, 81 k-points, spin-polarised): 38 s on 16 vCPUs (Intel Xeon)."]}}